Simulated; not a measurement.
{"formula": "Ag2Ni2SbO6", "space_group": "C2/m", "property": "electric field gradients and quadrupole couplings", "method": {"name": "r²SCAN+U (U = 2.4 eV on Ni)", "program": "our DFT code", "known_error": "In our tests on 74 crystals, none a known magnet or with a U, 83 quadrupole couplings lay typically 10% from the measured ones, but small ones can be far off, and in four salts with nearly degenerate d orbitals Fe's Mössbauer splittings were mostly 1.6 to 3 times too large."}, "notes": ["The gradients are for atoms at rest. Vzz is the tensor's principal value of largest size. A coupling is the size of eQVzz/h, for the isotope's tabulated quadrupole moment Q (Stone, IAEA, INDC(NDS)-0833, 2021). A site's number counts its element's sites in the structure's order.", "Spin–orbit coupling is left out, which can move the gradients at and beside Sb. In our tests it moved some heavy elements' by next to nothing, and Bi's in Bi₂Se₃ by over half.", "The gradient at Ni is less sure than the known error says. In our repeats of gradients over 0.3 × 10²¹ V/m² that passed our other checks, our DFT code's and VASP's sizes differed by over a quarter at 17 of 48 sites of Ni and 12 of 44 of Ir, against 4% of all others.", "The gradients are those of the magnetic state, whose order, uneven filling of the orbitals or slight distortion can give a site a gradient or an asymmetry that the structure's symmetry forbids. Where it makes a site's atoms differ, the largest is given. An NQR line leaves out the hyperfine field of that order, which would split it.", "The remaining notes are on the crystal's structure and ground state.", "r²SCAN+U can choose the wrong magnetic order, or give one to a crystal that really has none."], "caution": "Some of these results are doubtful; see the notes after them.", "values": {"sites": {"Ag": {"Vzz_1e21_V_per_m2": -17.6, "asymmetry": 0.08}, "Ni": {"Vzz_1e21_V_per_m2": 0.41, "asymmetry": 0.41, "isotope": "61Ni", "quadrupole_coupling_size_MHz": 1.6, "highest_NQR_line_MHz": 0.821}, "Sb": {"Vzz_1e21_V_per_m2": -11.3, "asymmetry": 0.56, "Vzz_axis": "towards a neighbouring O", "isotope": "121Sb", "quadrupole_coupling_size_MHz": 149, "highest_NQR_line_MHz": 42.4}, "O1": {"Vzz_1e21_V_per_m2": 5.73, "asymmetry": 0.68, "isotope": "17O", "quadrupole_coupling_size_MHz": 3.55, "highest_NQR_line_MHz": 0.99}, "O2": {"Vzz_1e21_V_per_m2": -5.16, "asymmetry": 0.5, "isotope": "17O", "quadrupole_coupling_size_MHz": 3.19, "highest_NQR_line_MHz": 0.916}}}, "structure": {"cell": {"a": 5.249, "b": 9.02, "c": 6.476, "beta": 106.15}, "sites": [["Ag", "4g", 0, 0.1641, 0], ["Ni", "4h", 0, 0.3365, 0.5], ["Sb", "2c", 0, 0, 0.5], ["O", "4i", 0.379, 0, 0.6597], ["O", "8j", 0.0992, 0.1668, 0.3316]], "relaxed_in": "r²SCAN+U (U = 2.4 eV on Ni)", "starting_structure": "a calculated one from the Alexandria database"}, "ground_state": {"method": "r²SCAN+U", "program": "our DFT code", "energy_above_hull_meV_per_atom": 57, "magnetic_order": "antiferromagnetic"}, "notes_on_the_results": {"notes": ["By Löwdin's projections, Sb's p orbital along the axis of Vzz holds 0.61 electrons, and the two across it 0.60 each on average. These counts move charge from anions to cations, so they compare only between sites with like neighbours, and to about 0.03 electron. In our tests an imbalance of under 0.2 electron followed the gradient poorly.", "At Ag, Ni, O1 and O2, a coarser mesh of k-points may change the gradient by up to a quarter, or by 0.04 × 10²¹ V/m² where it is small.", "The remaining notes are on the crystal's structure and ground state.", "The electrons with a U may settle in several states, and this is the lowest that a search found in this cell.", "The crystal comes out as a metal with its U, which suits insulators: a U favours moments, and an order of charges or orbitals that would open a gap can be missed."]}, "run_times": {"this_property": ["Our DFT code, r²SCAN+U single point with electric field gradients, 2 runs (22 atoms, spin-polarised): 61 s (320 k-points) and 99 s (648 k-points) on 16 vCPUs (AMD EPYC).", "Our DFT code, r²SCAN+U single point (22 atoms, 350 k-points, spin-polarised): 71 s on 16 vCPUs (AMD EPYC).", "Together these used 62 vCPU-minutes."]}}